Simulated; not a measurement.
{"formula": "LaIr6Sn4", "space_group": "P-6m2", "property": "electric field gradients and quadrupole couplings", "method": {"name": "r²SCAN", "program": "dft", "known_error": "These runs use's own PAW data, which differ from the ground state's."}, "notes": ["The gradients are for atoms at rest. Vzz is the tensor's principal value of largest size. A coupling is the size of eQVzz/h, for the isotope's tabulated quadrupole moment Q (Stone, IAEA, INDC(NDS)-0833, 2021). A site's number counts its element's sites in the structure's order.", "Spin–orbit coupling is left out, which can move the gradients at and beside Ir and Sn. In our tests it moved some heavy elements' by next to nothing, and Bi's in Bi₂Se₃ by over half."], "caution": "Some of these results are doubtful; see the notes after them.", "structure": {"cell": {"a": 7.562, "c": 4.145}, "sites": [["La", "1a", 0, 0, 0], ["Ir", "3j", 0.5351, 0.4649, 0], ["Ir", "3k", 0.2033, 0.7967, 0.5], ["Sn", "1c", "1/3", "2/3", 0], ["Sn", "3k", 0.8046, 0.1954, 0.5]], "relaxed_in": "r²SCAN", "starting_structure": "a guess, made by putting other elements into a known structure and scaling its cell"}, "values": {"sites": {"La": {"Vzz_1e21_V_per_m2": -7.18, "asymmetry": 0.0, "isotope": "139La", "quadrupole_coupling_size_MHz": 35.8, "highest_NQR_line_MHz": 7.66}, "Ir1": {"Vzz_1e21_V_per_m2": 9.74, "asymmetry": 0.4, "Vzz_axis": "at right angles to c", "isotope": "191Ir", "quadrupole_coupling_size_MHz": 192, "highest_NQR_line_MHz": 98.7}, "Ir2": {"Vzz_1e21_V_per_m2": 7.4, "asymmetry": 0.02, "Vzz_axis": "along c", "isotope": "191Ir", "quadrupole_coupling_size_MHz": 146, "highest_NQR_line_MHz": 73.0}, "Sn1": {"Vzz_1e21_V_per_m2": 0.83, "asymmetry": 0.0}, "Sn2": {"Vzz_1e21_V_per_m2": 12.2, "asymmetry": 0.87}}}, "ground_state": {"method": "r²SCAN", "program": "dft", "energy_above_hull_meV_per_atom": 124, "magnetic_order": "none"}, "notes_on_the_results": {"notes": ["By Löwdin's projections in the DFT code, Ir1's d orbitals hold 8.18 electrons, and dxy + dx²−y² − (dxz + dyz)/2 − dz² is +0.04, with z along the axis of Vzz; Ir2's d orbitals hold 8.20 electrons, and dxy + dx²−y² − (dxz + dyz)/2 − dz² is −0.11, with z along the axis of Vzz. These counts move charge from anions to cations, so they compare only between sites with like neighbours, and to about 0.03 electron. A positive imbalance makes Vzz more positive, but uneven p orbitals, which aren't counted, often outweigh it.", "The gradient at Ir1 and Ir2 is less sure than the known error says.", "At La, Sn1 and Sn2, a coarser mesh of k-points may change the gradient by up to a quarter, or by 0.04 × 10²¹ V/m² where it is small.", "Where the asymmetry is near 1, Vzz's sign and axis say little."]}, "run_times": {"this_property": ["r²SCAN single point with electric field gradients (11 atoms, 1,215 k-points): 2.7 min on 4 vCPUs (Intel Xeon).", "r²SCAN single point with electric field gradients on a coarser k-mesh as a check (11 atoms, 588 k-points): 60 s on 4 vCPUs (Intel Xeon).", "r²SCAN single point (11 atoms, 588 k-points): 70 s on 4 vCPUs (Intel Xeon).", "Together these used 19 vCPU-minutes."]}}